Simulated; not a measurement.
{"formula": "AuInI4", "space_group": "I-4", "property": "orbital make-up of the electronic states", "method": {"name": "r²SCAN+rVV10, with Löwdin's projections of the states", "program": "our DFT code", "known_error": "In our tests on 61 crystals, our DFT code and VASP agreed within 0.05 eV on a centre and 1 point on a share nine times in ten, but another choice of orbitals often changes a share by 10 to 60% of itself, and typically moves a centre by 0.1 eV, or by 0.3 for an early metal's d and 0.7 for a metal's p."}, "notes": ["Our DFT code projects the states on free atoms' orbitals, made orthogonal by Löwdin's method, and our own script averages over energy, so counts and shares are approximate.", "A shell's centre is the mean energy of the middle 80% of its filled states, over all its element's atoms, and its marks are the means around their 10% and 90% points. Its count includes its share of the bonds, so a formally empty shell has one too.", "Energies are from the valence-band top, and states are counted down to −12 eV, or −17 for In 5s, In 5p and I 5p. A shell may have gaps between its marks, so its centre is a mean and needn't be a level. Weight in a distant band can pull a mark far out, and the centre too.", "The shares of the highest filled and the lowest empty state are means over any states that are degenerate with them. Those within 0.3 eV can differ, since a flatter band nearby can outweigh that state.", "The rest of the states lies in shells that aren't named, such as most elements' outer s, or in no orbital, as between the atoms. Most metals' empty p shells aren't projected on, so their neighbours' counts and shares take in part of that weight.", "These states are calculated without spin–orbit coupling, which would split Au 5d, I 5p and In 5p.", "The remaining notes are on the crystal's structure and ground state.", "In our tests on compounds of Rh, Ir, Pd, Pt or Au with oxygen or a halogen, the gap in r²SCAN+rVV10 was typically 30 to 50% narrower than HSE06's, which may itself be too wide.", "With spin–orbit coupling a gap in r²SCAN+rVV10 is usually too narrow, so it needn't be nearer the real one than the gap without."], "values": {"filled_shells": {"Au 5d": {"electrons_per_atom": 9.8, "centre_eV": -2.44, "lower_mark_eV": -3.7, "upper_mark_eV": -0.5}, "In 5s": {"electrons_per_atom": 1.1, "centre_eV": -6.33, "lower_mark_eV": -12.8, "upper_mark_eV": -4.3}, "In 5p": {"electrons_per_atom": 1.6, "centre_eV": null, "lower_mark_eV": null, "upper_mark_eV": -1.6}, "I 5p": {"electrons_per_atom": 5.2, "centre_eV": -2.19, "lower_mark_eV": -4.2, "upper_mark_eV": -0.4}}, "shares_within_0.3_eV_of_the_valence_band_top_percent": {"I 5p": 70, "Au 5d": 27, "In 5p": 1, "the rest": 2}, "shares_within_0.3_eV_of_the_conduction_band_bottom_percent": {"I 5p": 46, "In 5s": 41, "Au 5d": 1, "the rest": 11}, "shares_of_the_highest_filled_state_percent": {"I 5p": 76, "Au 5d": 22, "In 5p": 1, "the rest": 2}, "shares_of_the_lowest_empty_state_percent": {"I 5p": 40, "In 5s": 40, "the rest": 20}}, "structure": {"cell": {"a": 6.203, "c": 12.136}, "sites": [["Au", "2a", 0, 0, 0], ["In", "2c", 0, 0.5, 0.25], ["I", "8g", 0.2762, 0.2574, 0.1236]], "relaxed_in": "r²SCAN+rVV10", "starting_structure": "a calculated one, made by putting other elements into a structure from the Materials Project or the Crystallography Open Database and relaxing it with the learned potential PET-OMat"}, "ground_state": {"method": "r²SCAN+rVV10", "program": "our DFT code", "energy_above_hull_meV_per_atom": 55, "magnetic_order": "none"}, "notes_on_the_results": {"notes": ["Part of In 5p lies far down, among the s bands, which pull its lower mark down to −12.4 eV, and can pull its centre too, which comes out at −5.31 eV, so neither is given as a value."]}, "run_times": {"this_property": ["Our DFT code, r²SCAN+rVV10 single point with density of states (6 atoms, 5×5×5 k-mesh, 10×10×10 k-mesh for the density of states): 44 s on 16 vCPUs (Intel Xeon)."]}}